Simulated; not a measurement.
{"formula": "Ca3Al2Ge2", "space_group": "Immm", "property": "electric field gradients and quadrupole couplings", "method": {"name": "r²SCAN", "program": "dft", "known_error": "In our tests on 74 crystals, 83 quadrupole couplings of various elements lay typically 10% from the measured ones, and within 25% four times in five, though small ones can be far off."}, "notes": ["The gradients are for atoms at rest. Vzz is the tensor's principal value of largest size. A coupling is the size of eQVzz/h, for the isotope's tabulated quadrupole moment Q (Stone, IAEA, INDC(NDS)-0833, 2021). A site's number counts its element's sites in the structure's order."], "caution": "Some of these results are doubtful; see the notes after them.", "structure": {"cell": {"a": 4.107, "b": 4.568, "c": 18.511}, "sites": [["Ca", "2a", 0, 0, 0], ["Ca", "4j", 0.5, 0, 0.1858], ["Al", "4i", 0, 0, 0.4319], ["Ge", "4j", 0.5, 0, 0.3544]], "relaxed_in": "r²SCAN", "starting_structure": "a calculated one from the Materials Project"}, "values": {"sites": {"Ca1": {"Vzz_1e21_V_per_m2": -1.98, "asymmetry": 0.23, "isotope": "43Ca", "quadrupole_coupling_size_MHz": 1.95, "highest_NQR_line_MHz": 0.416}, "Ca2": {"Vzz_1e21_V_per_m2": -0.24, "asymmetry": 0.44, "isotope": "43Ca", "quadrupole_coupling_size_MHz": 0.24, "highest_NQR_line_MHz": 0.05}, "Al": {"Vzz_1e21_V_per_m2": -1.38, "asymmetry": 0.58, "Vzz_axis": "along c (towards a neighbouring Al)", "isotope": "27Al", "quadrupole_coupling_size_MHz": 4.88, "highest_NQR_line_MHz": 1.38}, "Ge": {"Vzz_1e21_V_per_m2": 1.15, "asymmetry": 0.22, "isotope": "73Ge", "quadrupole_coupling_size_MHz": 5.43, "highest_NQR_line_MHz": 0.902}}}, "ground_state": {"method": "r²SCAN", "program": "dft", "energy_above_hull_meV_per_atom": 0, "magnetic_order": "none"}, "notes_on_the_results": {"notes": ["By Löwdin's projections, Al's p orbital along the axis of Vzz holds 0.80 electrons, and the two across it 0.79 each on average. These counts move charge from anions to cations, so they compare only between sites with like neighbours, and to about 0.03 electron. So small an imbalance says little about the gradient.", "At Ca1, Ca2 and Ge, a coarser mesh of k-points may change the gradient by up to a quarter, or by 0.04 × 10²¹ V/m² where it is small."]}, "run_times": {"this_property": ["r²SCAN single point with electric field gradients, 2 runs (7 atoms): 11 s (2,688 k-points) and 22 s (1,296 k-points) on 16 vCPUs (AMD EPYC).", "r²SCAN single point (7 atoms, 512 k-points): 20 s on 4 vCPUs (Intel Xeon).", "Together these used 10 vCPU-minutes."]}}